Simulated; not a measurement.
{"formula": "La3FeGaS7", "space_group": "P6_3", "property": "piezoelectric response", "method": {"name": "r²SCAN, from the Berry phases and stresses of strained cells, the Born charges and the vibrations at Γ, at 0 K, with those charges from Berry phases, and with the electronic permittivity in HSE06, in its magnetic order and averaged over that order's domains", "program": "dft", "known_error": "In our tests of r²SCAN on three crystals like wurtzite, d₃₃ was 2 to 20% from the measured one, and a soft crystal's coefficients, or those whose electrons' and atoms' parts largely cancel, can be much further off; none of those tests was on a magnet."}, "notes": ["The coefficients are the independent ones of one structural domain, in Voigt's notation, with x along a and y in the plane of a and b. e is for a held strain, and d for a free crystal.", "The remaining notes are on the crystal's structure and ground state.", "r²SCAN can choose the wrong magnetic order, or give one to a crystal that really has none."], "caution": "Some of these results are doubtful; see the notes after them.", "structure": {"cell": {"a": 10.194, "c": 6.095}, "sites": [["La", "6c", 0.1426, 0.3738, 0], ["Fe", "2a", 0, 0, 0.207], ["Ga", "2b", "1/3", "2/3", 0.5801], ["S", "2b", "1/3", "2/3", 0.2133], ["S", "6c", 0.0886, 0.2287, 0.451], ["S", "6c", 0.0983, 0.5791, 0.7264]], "relaxed_in": "r²SCAN", "starting_structure": "a measured one from the Crystallography Open Database"}, "values": {"largest_longitudinal_e_C_per_m2": 1.71, "largest_longitudinal_d_pC_per_N": 54.8, "largest_shear_d_pC_per_N": 58.0, "size_of_hydrostatic_d_pC_per_N": 15.4, "largest_longitudinal_g_mV_m_per_N": 189, "largest_thickness_coupling_k2_percent": 19.4, "largest_shear_thickness_coupling_k2_percent": 20.1, "largest_clamped_film_e31f_C_per_m2": 1.47, "largest_harvesting_figure_GPa": 9.3, "e_C_per_m2": {"e14": 0.08, "e15": -0.12, "e31": -0.22, "e33": 1.71}, "d_pC_per_N": {"d14": 2.4, "d15": -3.6, "d31": -19.7, "d33": 54.8}, "elastic_constants_GPa": {"C11": 101, "C12": 43.3, "C13": 47.7, "C33": 65.5, "C44": 33.3}}, "ground_state": {"method": "r²SCAN", "program": "dft", "energy_above_hull_meV_per_atom": 0, "magnetic_order": "antiferromagnetic", "kind_of_order_is_decided_in_this_method": false}, "notes_on_the_results": {"notes": ["Perturbation theory here doesn't take r²SCAN with spin, so the electronic permittivity, on which k² and g rest in part, is HSE06's. The field's k-mesh was a little too coarse. So HSE06's response is corrected by half of the change that PBEsol+U shows from that mesh to a converged one, since HSE06's electronic permittivity changed by about that share in our tests. Uncorrected, the mean electronic permittivity is 6.22. In our tests HSE06's electronic permittivity was 5% below the measured one in MnO, and 7 to 25% below PBEsol+U's in four oxides.", "The longitudinal e is largest in size along c, at +1.71 C/m². Of that, +0.17 comes from the electrons with the atoms held, and +1.54 from the atoms' shifts, to which the vibration at 146 cm⁻¹ (55% S and 39% Fe, by kinetic energy) gives +0.91.", "A plate's most nearly longitudinal thickness vibration has a coupling k² of up to 19.4%, with the plate's normal along c. Along it, the static permittivity with the cell held is 21.1, and the stiffness against stretching is 66 GPa. A shear thickness vibration's k² is up to 20.1%, with the normal along any direction 34° from c. Its motion is along (x, y, z) = (0.74, 0.02, −0.67) if the normal lies between x and z, with an e of 0.87 C/m² in size and a stiffness at zero field of 17.5 GPa. The static permittivity along that normal is 19.5.", "In a film that its substrate holds in the plane, the transverse coefficient e₃₁,f, which is the charge on its faces for a stretch in the plane, is up to 1.47 C/m² in size, with the film's normal along c. With that normal, e₃₁,f is −1.47 C/m² for any stretch in the plane. Of the −1.47, −0.17 comes from the electrons with the atoms held, and −1.30 from the atoms' shifts. The harvesting figure e₃₁,f²/ε is up to 9.3 GPa, with the normal along c, where the film's relative permittivity is 26.1.", "In size, the largest longitudinal d is 54.8 pC/N, along c. The largest voltage coefficient g of a plate with electrodes on its faces, which is d over the free crystal's permittivity, both along its normal, is 189 mV m/N, along c. The largest shear coefficient of any cut is 58.0 pC/N in size, with the field along any direction 35° from c, and the shear in a plane that contains the field. The hydrostatic coefficient, which is the polarisation that an equal pressure on all sides gives, is 15.4 pC/N in size. For a field along the polar axis, in whichever sense gives the larger result, the least of the three principal strain coefficients is −21.2 pC/N.", "A comparison in PBEsol, with a U of 3.5 eV on Fe, on the crystal relaxed again, gave no result. Under a small strain the magnetic atoms' orbitals changed their filling, so the response couldn't be followed. That relaxation, and any run in PBEsol with phonons or Berry phases, count in this record's times, but not in its values.", "The remaining notes are on the crystal's structure and ground state.", "The magnetic order is undecided, since the states that were compared may fill their orbitals differently.", "A distortion to a lower symmetry strains the crystal by up to 0.6% and shifts atoms by up to 0.04 Å, which is averaged out in the structure that is given.", "Without a U, the gap in r²SCAN of a compound with moments on an open d shell can be several times too narrow."]}, "run_times": {"this_property": ["r²SCAN finite-difference Γ-point phonons with their ground state (24 atoms, 45 k-points, spin-polarised): 2.1 h on 16 vCPUs (AMD EPYC).", "r²SCAN single point with Berry-phase polarisation, 81 runs (24 atoms, spin-polarised): from 4.7 min (96 k-points) to 16 min (200 k-points) on 16 vCPUs, summing to 9.5 h.", "r²SCAN single point with Berry-phase polarisation (24 atoms, 200 k-points, spin-polarised): 83 min on 32 vCPUs (Intel Xeon).", "HSE06 single point (24 atoms, 16 k-points, spin-polarised): 5.4 min on 16 vCPUs (AMD EPYC).", "HSE06 DFPT permittivity and Born charges with their ground state (24 atoms, 16 k-points, spin-polarised): 2.3 h on 32 vCPUs (AMD EPYC).", "PBEsol+U single point, 5 runs (spin-polarised): from 62 s (24 atoms, 80 k-points) to 2.7 min (48 atoms, 40 k-points) on 16 vCPUs, summing to 8.0 min.", "PBEsol+U search for the lowest filling of the orbitals, with its SCF unconverged (48 atoms, 4 k-points, spin-polarised, light settings): 8.3 min on 4 vCPUs (AMD EPYC).", "PBEsol+U single point with band energies, 4 runs (24 atoms, 80 k-points, spin-polarised): from 91 s (bands at 52 k-points) to 2.3 min (bands at 70 k-points) on 16 vCPUs (AMD EPYC), summing to 7.5 min.", "PBEsol+U DFPT permittivity and Born charges with their ground state (24 atoms, 16 k-points, spin-polarised): 6.4 min on 16 vCPUs (AMD EPYC).", "PBEsol+U DFPT permittivity and Born charges with their ground state (24 atoms, 32 k-points, 256-point k-mesh for the field's response in a reduced basis, spin-polarised): 22 min on 32 vCPUs (Intel Xeon).", "r²SCAN single point with Berry-phase polarisation, with its SCF unconverged (24 atoms, 200 k-points, spin-polarised): 28 min on 16 vCPUs (Intel Xeon).", "PBEsol+U relaxation (48 atoms, 12 k-points, spin-polarised, 6 steps): 2.0 min on 16 vCPUs (AMD EPYC).", "PBEsol+U DFPT Γ-point phonons, permittivity and Born charges with their ground state (24 atoms, 32 k-points, 256-point k-mesh for the field's response in a reduced basis, spin-polarised): 2.3 h on 32 vCPUs (Intel Xeon).", "PBEsol+U single point with Berry-phase polarisation, 2 runs (24 atoms, 96 k-points, spin-polarised): 4.4 to 6.3 min each on 16 vCPUs (AMD EPYC).", "Together these used 409 vCPU-hours."]}}